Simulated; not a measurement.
{"formula": "Na2SrThF8", "space_group": "I-4m2", "property": "refractive index and optical absorption", "method": {"name": "r²SCAN by independent particles, moved to HSE06's gap, without excitons, local fields, phonons or spin–orbit coupling", "program": "dft", "known_error": "In our tests on 54 crystals with direct gaps over 1.2 eV, it missed the refractive index measured below the gap by 3% on average, while Abbe numbers were about a quarter too high, and absorption near the edge was often only half the measured."}, "notes": ["The onsets rest on HSE06's gap, which is too narrow in such halides, and leave out excitons, which lower a real edge and so take back part of that error. In our tests on five, that gap lay from 1.5 eV under the measured edge of absorption to 0.3 above it.", "The remaining notes are on the crystal's structure and ground state.", "The gap of a halide in r²SCAN is typically 25 to 35% too narrow, by our tests."], "structure": {"cell": {"a": 5.6, "c": 11.313}, "sites": [["Na", "2a", 0, 0, 0], ["Na", "2c", 0, 0.5, 0.25], ["Sr", "2b", 0, 0, 0.5], ["Th", "2d", 0, 0.5, 0.75], ["F", "16j", 0.2409, 0.2605, 0.6303]], "relaxed_in": "r²SCAN", "starting_structure": "a calculated one from the Alexandria database"}, "values": {"refractive_index_at_long_wavelengths": 1.46, "electronic_permittivity": 2.14, "refractive_index_at_589_nm": 1.47, "birefringence_at_long_wavelengths": 0.005, "birefringence_at_589_nm": 0.005, "abbe_number": 93, "onset_of_direct_absorption_at_1_per_μm_eV": 9.32, "onset_above_band_gap_eV": 0.33, "onset_of_direct_absorption_at_10_per_μm_eV": 9.47, "direct_absorption_at_589_nm_per_μm": 0, "efficiency_of_an_ideal_solar_cell_0.5_μm_thick_by_direct_absorption_percent": 0.0}, "ground_state": {"method": "r²SCAN", "program": "dft", "energy_above_hull_meV_per_atom": 9, "magnetic_order": "none"}, "notes_on_the_results": {"notes": ["Every transition is moved up by 1.39 eV, which makes the least direct gap 9.00 eV, as in HSE06. That is also its band gap.", "The transition across r²SCAN's least direct gap, at Γ, is forbidden or nearly so: its Kane energy 2|p|²/m is under 0.01 eV. The first transition at that point whose mean Kane energy is 1 eV or more lies 0.32 eV higher.", "Direct absorption that is under 1 per μm, but can still matter in a thick piece, begins at the least direct gap of 9.00 eV.", "The polarisations' onsets lie close together: their spread, from where one reaches 1 per μm to where all do, is 0.06 eV.", "Up to 16 eV, the mean ε₂, smoothed by 0.1 eV, has peaks of 1.7 at 9.9 eV, 2.2 at 11.9 eV and 2.6 at 14.4 eV."]}, "run_times": {"this_property": ["HSE06 single point with band energies (12 atoms, 32 k-points, bands at 3 k-points): 23 s on 16 vCPUs (Intel Xeon).", "r²SCAN single point with independent-particle optics (12 atoms, 5×5×5 k-mesh, 111 bands, k·p interpolation between the k-points): 74 s on 4 vCPUs (Intel Xeon).", "r²SCAN single point with independent-particle optics (12 atoms, 5×5×5 k-mesh, 1 k-point for the optics, 48 empty bands): 22 s on 4 vCPUs (Intel Xeon).", "Together these used 13 vCPU-minutes."]}}